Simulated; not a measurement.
{"formula": "CaU2O7", "space_group": "R-3m", "property": "relaxed structure and formation energy", "method": {"name": "r²SCAN", "program": "dft", "known_error": "On compounds of Pa to Cm in our tests, with or without rVV10, it missed over 50 measured formation enthalpies by 0.07 to 0.08 eV per atom and 147 volumes by 2.2% on average. Its competing phases and elements may have used any of our builds. Put on one zero, their energies agreed within 0.13 meV per atom in nine of ten, but about one magnetic run in fifty ended in another state."}, "notes": ["A learned potential took the relaxation's first steps, and DFT finished it. No distortion of lower symmetry was looked for, except any that an order of spins or orbitals brings, so the crystal may be unstable against one.", "The values with spin–orbit coupling rest on a further run, with no atom moved. All the others leave it out. With Pa to Cm we haven't tested the coupling's effect on the formation energy against measurement, and it can differ much between functionals and between programs.", "The hull is built from a list of measured and predicted phases of these elements, in the same method. Most of those were relaxed by a learned potential and then loosely by DFT, which in a few left the potential's cell as it was.", "In our tests the cohesive energies of Th to Cm missed by up to 1 eV per atom.", "A label such as O1 counts that element's sites, in the structure's order.", "The formation energy is relative to fcc Ca, α-U and O₂ molecules.", "Uranium has no stable isotope, so this crystal is radioactive.", "Where empty 5f levels set the gap, that in r²SCAN can be far narrower than a hybrid functional's, and we haven't tested it against measurement.", "With spin–orbit coupling a gap in r²SCAN is usually too narrow, so it needn't be nearer the real one than the gap without."], "structure": {"cell": {"a": 3.829, "c": 30.154}, "sites": [["Ca", "3a", 0, 0, 0], ["U", "6c", 0, 0, 0.4319], ["O", "3b", 0, 0, 0.5], ["O", "6c", 0, 0, 0.0806], ["O", "6c", 0, 0, 0.2202], ["O", "6c", 0, 0, 0.3662]], "relaxed_in": "r²SCAN", "before_relaxation": {"source": "a calculated one from the Alexandria database", "space_group": "R-3m", "cell": {"a": 3.851, "c": 30.444}, "sites": [["Ca", "3a", 0, 0, 0], ["U", "6c", 0, 0, 0.432], ["O", "3b", 0, 0, 0.5], ["O", "6c", 0, 0, 0.0809], ["O", "6c", 0, 0, 0.2203], ["O", "6c", 0, 0, 0.3663]]}}, "values": {"formation_energy_eV_per_atom": -3.35, "energy_above_hull_meV_per_atom": 33, "cohesive_energy_eV_per_atom": 6.64, "band_gap_eV": 2.16, "gap_is_direct": false, "least_direct_gap_eV": 2.44, "density_g_per_cm3": 8.17, "volume_Å3_per_atom": 12.76, "magnetic_order": "none", "formation_energy_with_spin_orbit_eV_per_atom": -3.393, "band_gap_with_spin_orbit_eV": 1.95, "least_direct_gap_with_spin_orbit_eV": 2.21, "dimensions_of_bonding": 3, "is_polar": false, "nearest_neighbours_Å": {"U–O": 1.98, "Ca–O": 2.42}, "neighbours": {"Ca": "8 O (6 at 2.42 and 2 at 2.43 Å) [CaO₈ cube]", "U": "8 O at 1.98 to 2.28 Å [distorted UO₈ cube]", "O1": "2 U at 2.05 Å (180° apart)", "O2": "3 U at 2.28 Å and 1 Ca at 2.43 Å", "O3": "3 U at 2.25 Å", "O4": "1 U at 1.98 Å and 3 Ca at 2.42 Å"}, "shortest_distances_of_other_pairs_Å": {"Ca–U": 3.7, "Ca–Ca": 3.83, "U–U": 3.83}, "lowest_mixture_of_other_formulas": [{"formula": "CaUO4", "space_group": "R-3m", "share_of_atoms": 0.6, "formation_energy_eV_per_atom": -3.479, "structure_is_from": "the Materials Project"}, {"formula": "UO3", "space_group": "I4/mmm", "share_of_atoms": 0.4, "formation_energy_eV_per_atom": -3.24, "structure_is_from": "our own calculations"}], "energy_above_that_mixture_meV_per_atom": 33}, "notes_on_the_results": {"notes": ["Through its 8 O, Ca shares edges with 6 Ca and 6 U. Through its 8 O, U shares edges with 3 Ca and 6 U, and a corner with 1 U.", "Another structure of this formula, one built by analogy in space group I4_1/amd, lies 129 meV per atom above the crystal.", "No moments survive from a start with parallel spins.", "The band gap is indirect, from a point near k = (0.23, 0, 0.88) to the zone-boundary point k = (0, 0.5, 1). The least direct gap lies at a point near k = (0, 0.31, 0.44). Here k is in the reciprocal axes of the conventional cell."]}, "run_times": {"relaxation_and_ground_state": ["The learned potential PET-OMat, first guess at the structure, which DFT may not use (10 atoms): 9 s on 4 vCPUs (AMD EPYC).", "r²SCAN single point, 3 runs (10 atoms): from 7 s (64 k-points) to 14 s (432 k-points) on 4 vCPUs (Intel Xeon), summing to 33 s.", "r²SCAN relaxation (10 atoms, 100 k-points, 6 steps): 43 s on 4 vCPUs (Intel Xeon).", "r²SCAN single point with band energies, 2 runs (10 atoms, 100 k-points): 10 s (bands at 27 k-points) and 14 s (bands at 59 k-points) on 4 vCPUs (Intel Xeon).", "r²SCAN+SOC single point with band energies (10 atoms, 64 k-points, bands at 12 k-points): 20 s on 4 vCPUs (Intel Xeon).", "r²SCAN+SOC single point with band energies (10 atoms, 64 k-points, with a search for the band edges over many further k-points): 15 s on 16 vCPUs (Intel Xeon).", "Together these used 13 vCPU-minutes."]}}